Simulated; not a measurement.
{"formula": "La4O3Br4", "space_group": "Pmm2", "property": "effective masses", "method": {"name": "r²SCAN without spin–orbit coupling or phonons, as the bare bands' conductivity masses, averaged over each edge's carriers at 300 K", "program": "The DFT code and BoltzTraP2 26.3.1", "known_error": "We have no test on bands as narrow as its holes', whose masses depend strongly on the functional, and whose real carriers often hop as small polarons, while in our tests the electrons' masses of 12 semiconductors were 8% off HSE06's."}, "notes": ["A carrier's mass is the harmonic mean over directions.", "The distance to the next band is the least at one k-point, among the states within 0.1 eV of the edge.", "A density-of-states mass gives the effective density of states at 300 K, and can lie under the conductivity mass where a band isn't parabolic.", "Coordinates of k are in the reciprocal axes of the conventional cell."], "structure": {"cell": {"a": 4.13, "b": 8.29, "c": 7.534}, "sites": [["La", "1a", 0, 0, 0], ["La", "1b", 0, 0.5, 0.0093], ["La", "2h", 0.5, 0.2457, 0.6776], ["O", "1c", 0.5, 0, 0.8408], ["O", "2g", 0, 0.2539, 0.8414], ["Br", "1a", 0, 0, 0.4781], ["Br", "1b", 0, 0.5, 0.4938], ["Br", "2h", 0.5, 0.2523, 0.198]], "relaxed_in": "r²SCAN", "starting_structure": "a calculated one from the Open Quantum Materials Database"}, "values": {"electron_mass_mₑ": 1.6, "electron_masses_by_direction_mₑ": {"along a": 1.1, "along b": 1.9, "along c": 2.0}, "electron_density_of_states_mass_mₑ": 1.4, "effective_density_of_conduction_states_at_300_K_per_cm3": 4.4e+19, "conduction_bottom_at": "Γ", "distance_to_the_next_conduction_band_eV": 0.23, "hole_mass_mₑ": 4.8, "hole_masses_by_direction_mₑ": {"along b": 3.3, "along a": 5.0, "along c": 8.0}, "hole_density_of_states_mass_mₑ": 3.8, "effective_density_of_valence_states_at_300_K_per_cm3": 1.9e+20, "valence_top_at": "zone-boundary point k = (0.5, 0, 0.5)", "distance_to_the_next_valence_band_eV": "over 3"}, "ground_state": {"method": "r²SCAN", "program": "dft", "energy_above_hull_meV_per_atom": 4, "magnetic_order": "none"}, "notes_on_the_results": {"notes": ["Holes, whose edge lies at the zone-boundary point k = (0.5, 0, 0.5): 3.34 mₑ along b, 5.03 along a and 7.96 along c, with a harmonic mean of 4.81. Their density-of-states mass, with all bands and valleys, is 3.83 mₑ. At the edge's own wavevector, the next band lies 3.99 eV lower. Among the states within 0.1 eV of the edge, that vertical distance falls to about 3.80 eV.", "The remaining notes are on the crystal's structure and ground state.", "At its size, the gap in r²SCAN is typically 20 to 40% too narrow, by our tests, and can be under half the real one."]}, "run_times": {"this_property": ["r²SCAN single point with band energies (11 atoms, 90 k-points, bands at 46 k-points): 24 s on 4 vCPUs (Intel Xeon).", "r²SCAN single point with band energies, 4 runs (11 atoms, 90 k-points): from 11 s (bands at 150 k-points) to 23 s (bands at 320 k-points) on 16 vCPUs (AMD EPYC), summing to 70 s.", "BoltzTraP2, band interpolation and Boltzmann transport (11 atoms, 3 bands, 426 irreducible k-points): 4 s on 4 vCPUs (Intel Xeon).", "Together these used 21 vCPU-minutes."]}}